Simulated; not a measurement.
{"material": "amorphous Si₀.₆Zn₀.₄O₀.₉₇N₀.₄₂ on GaN", "family": "amorphous insulators on GaN and silicon carbide", "design": {"channel": "GaN", "host": "Si", "guest": "Zn", "share": 0.4, "nitrogen": 0.3}, "what": "one periodic stack of amorphous Si₀.₆Zn₀.₄O₀.₉₇N₀.₄₂ and GaN(0001), with two interfaces", "formula": "Ga120Zn23H18N146O61Si34", "method": "Quenched from the melt with the learned potential PET-MAD, and partly relaxed in r²SCAN with the channel's inner planes held. The barriers use this stack's line-up, HSE06 edges for the channel, and dielectric-dependent PBE0 edges for the vibrating glass. The channel is two mirrored halves, whose backs are capped with hydrogen and face each other across a gap.", "check_against_measurements": {"summary": "Barriers for holes were compared with 18 photoemission values from three groups, mostly of simple oxides on GaN. A change of insulator within one group's values was 0.63 eV off, against 1.03 eV for predicting no change, but among the metal oxides alone it was hardly better than predicting no change. Barriers for electrons failed the same check (1.6 eV off, no better than no change), and oxynitrides, the interface's own dipole and the other properties are unchecked.", "properties": {"barrier for holes": {"bar": "missed, with an error in a change of 0.63 eV, where 0.5 was allowed and predicting no change gives 1.03", "least_change_taken_as_resolved": "0.65 eV"}}, "failed": {"barrier for electrons": "an error in a change of 1.63 eV, against a bar of 0.50 and 1.60 for predicting no change"}}, "known_limit": "Against 12 measured cases on GaN and SiC, ten of this method's conduction edges were within about 0.8 eV, as often high as low. MgO's was about 3 eV too low, and that of an oxide of Al and Ti 1.5 eV too high. So a change in the barrier for electrons between insulators was no better than predicting none.", "caveats": ["By our own rule, a cell is partly crystallised if its cations' strongest Bragg peak is over half a perfect crystal's. Glassy ones have 0.15 to 0.4 of it, and some lie between.", "The hybrid's gaps of these glasses can miss those of real films by about 2 eV either way. Silica's is 9.9 eV against a measured 8.9 (Afanas'ev and Stesmans, 2000), and MgO's barriers on GaN are 2.3 eV for holes and 0.1 for electrons, against a measured 1.2 and 2.8 (Supardan and colleagues, 2019)."], "against_photoemission": "This very pair wasn't compared. In the check's SiO₂ on GaN, the barrier for holes is within 0.1 eV of the median of 2 series of measurements (whose values span 1.2 eV). Nitrogen moves the valence edge, and this design may miss by another amount.", "quench_ps": 14.1, "partly_crystallised": false, "strongest_bragg_peak_of_the_cations": 0.142, "barriers_ev": {"electrons": 1.502, "holes": 0.709}, "r2scan_gap_at_one_k_point_ev": 1.053, "largest_force_left_ev_angstrom": 0.073, "structure_from_learned_potential": {"lattice_angstrom": [[9.567, 5.524, 0.0], [-9.567, 5.524, 0.0], [0.0, 0.0, 47.706]], "sites_fractional": [["Ga", 0.9952, 0.498, 0.591], ["Ga", 0.1593, 0.8279, 0.5867], ["Ga", 0.9949, 0.9999, 0.5865], ["Ga", 0.1676, 0.3342, 0.5889], ["Ga", 0.3295, 0.6631, 0.5876], ["Ga", 0.3234, 0.1654, 0.5926], ["Ga", 0.5013, 0.498, 0.5866], ["Ga", 0.6656, 0.8381, 0.5883], ["Ga", 0.4893, 0.9948, 0.585], ["Ga", 0.6669, 0.3234, 0.589], ["Ga", 0.8279, 0.6636, 0.5878], ["Ga", 0.8356, 0.1687, 0.5881], ["N", 0.161, 0.6614, 0.5745], ["N", 0.3244, 0.0015, 0.5754], ["N", 0.1662, 0.1658, 0.5747], ["N", 0.3341, 0.499, 0.5752], ["N", 0.4962, 0.8304, 0.5742], ["N", 0.4958, 0.3247, 0.5763], ["N", 0.6642, 0.6703, 0.5748], ["N", 0.8287, 0.0008, 0.5736], ["N", 0.6638, 0.1576, 0.5739], ["N", 0.8268, 0.4964, 0.5749], ["N", 0.9946, 0.831, 0.5751], ["N", 0.0005, 0.335, 0.575], ["Ga", 0.1651, 0.6649, 0.5338], ["Ga", 0.3316, 0.0014, 0.5338], ["Ga", 0.1678, 0.1671, 0.534], ["Ga", 0.333, 0.4995, 0.5338], ["Ga", 0.4999, 0.8324, 0.5334], ["Ga", 0.4993, 0.3307, 0.5346], ["Ga", 0.6667, 0.6677, 0.5337], ["Ga", 0.8324, 0.0006, 0.5333], ["Ga", 0.6673, 0.1661, 0.5333], ["Ga", 0.833, 0.4993, 0.5342], ["Ga", 0.9989, 0.8328, 0.5337], ["Ga", 0.0003, 0.334, 0.5342], ["N", 0.0, 0.5, 0.5203], ["N", 0.1667, 0.8333, 0.5203], ["N", 0.0, 0.0, 0.5203], ["N", 0.1667, 0.3333, 0.5203], ["N", 0.3333, 0.6667, 0.5203], ["N", 0.3333, 0.1667, 0.5203], ["N", 0.5, 0.5, 0.5203], ["N", 0.6667, 0.8333, 0.5203], ["N", 0.5, 0.0, 0.5203], ["N", 0.6667, 0.3333, 0.5203], ["N", 0.8333, 0.6667, 0.5203], ["N", 0.8333, 0.1667, 0.5203], ["Ga", 0.0, 0.5, 0.4793], ["Ga", 0.1667, 0.8333, 0.4793], ["Ga", 0.0, 0.0, 0.4793], ["Ga", 0.1667, 0.3333, 0.4793], ["Ga", 0.3333, 0.6667, 0.4793], ["Ga", 0.3333, 0.1667, 0.4793], ["Ga", 0.5, 0.5, 0.4793], ["Ga", 0.6667, 0.8333, 0.4793], ["Ga", 0.5, 0.0, 0.4793], ["Ga", 0.6667, 0.3333, 0.4793], ["Ga", 0.8333, 0.6667, 0.4793], ["Ga", 0.8333, 0.1667, 0.4793], ["N", 0.1667, 0.6667, 0.4658], ["N", 0.3333, 1.0, 0.4658], ["N", 0.1667, 0.1667, 0.4658], ["N", 0.3333, 0.5, 0.4658], ["N", 0.5, 0.8333, 0.4658], ["N", 0.5, 0.3333, 0.4658], ["N", 0.6667, 0.6667, 0.4658], ["N", 0.8333, 1.0, 0.4658], ["N", 0.6667, 0.1667, 0.4658], ["N", 0.8333, 0.5, 0.4658], ["N", 0.0, 0.8333, 0.4658], ["N", 1.0, 0.3333, 0.4658], ["Ga", 0.1667, 0.6667, 0.4248], ["Ga", 0.3333, 1.0, 0.4248], ["Ga", 0.1667, 0.1667, 0.4248], ["Ga", 0.3333, 0.5, 0.4248], ["Ga", 0.5, 0.8333, 0.4248], ["Ga", 0.5, 0.3333, 0.4248], ["Ga", 0.6667, 0.6667, 0.4248], ["Ga", 0.8333, 1.0, 0.4248], ["Ga", 0.6667, 0.1667, 0.4248], ["Ga", 0.8333, 0.5, 0.4248], ["Ga", 0.0, 0.8333, 0.4248], ["Ga", 1.0, 0.3333, 0.4248], ["N", 0.0, 0.5, 0.4114], ["N", 0.1667, 0.8333, 0.4114], ["N", 0.0, 0.0, 0.4114], ["N", 0.1667, 0.3333, 0.4114], ["N", 0.3333, 0.6667, 0.4114], ["N", 0.3333, 0.1667, 0.4114], ["N", 0.5, 0.5, 0.4114], ["N", 0.6667, 0.8333, 0.4114], ["N", 0.5, 0.0, 0.4114], ["N", 0.6667, 0.3333, 0.4114], ["N", 0.8333, 0.6667, 0.4114], ["N", 0.8333, 0.1667, 0.4114], ["Ga", 0.0, 0.5, 0.3704], ["Ga", 0.1667, 0.8333, 0.3704], ["Ga", 0.0, 0.0, 0.3704], ["Ga", 0.1667, 0.3333, 0.3704], ["Ga", 0.3333, 0.6667, 0.3704], ["Ga", 0.3333, 0.1667, 0.3704], ["Ga", 0.5, 0.5, 0.3704], ["Ga", 0.6667, 0.8333, 0.3704], ["Ga", 0.5, 0.0, 0.3704], ["Ga", 0.6667, 0.3333, 0.3704], ["Ga", 0.8333, 0.6667, 0.3704], ["Ga", 0.8333, 0.1667, 0.3704], ["N", 0.1667, 0.6667, 0.357], ["N", 0.3333, 1.0, 0.357], ["N", 0.1667, 0.1667, 0.357], ["N", 0.3333, 0.5, 0.357], ["N", 0.5, 0.8333, 0.357], ["N", 0.5, 0.3333, 0.357], ["N", 0.6667, 0.6667, 0.357], ["N", 0.8333, 1.0, 0.357], ["N", 0.6667, 0.1667, 0.357], ["N", 0.8333, 0.5, 0.357], ["N", 0.0, 0.8333, 0.357], ["N", 1.0, 0.3333, 0.357], ["H", 0.3333, 1.0, 0.3356], ["H", 0.1667, 0.1667, 0.3356], ["H", 0.3333, 0.5, 0.3356], ["H", 0.5, 0.8333, 0.3356], ["H", 0.6667, 0.6667, 0.3356], ["H", 0.6667, 0.1667, 0.3356], ["H", 0.8333, 0.5, 0.3356], ["H", 0.0, 0.8333, 0.3356], ["H", 1.0, 0.3333, 0.3356], ["Ga", 0.0045, 0.5004, 0.002], ["Ga", 0.1736, 0.8348, 0.9986], ["Ga", 0.996, 0.9945, 0.9983], ["Ga", 0.1664, 0.3318, 0.0016], ["Ga", 0.3327, 0.6643, 0.0016], ["Ga", 0.3315, 0.1679, 0.0005], ["Ga", 0.5027, 0.5059, 0.0003], ["Ga", 0.671, 0.8353, 0.0018], ["Ga", 0.5036, 0.0018, 0.0005], ["Ga", 0.6716, 0.3411, 0.9997], ["Ga", 0.8417, 0.6674, 0.9993], ["Ga", 0.8338, 0.165, 0.0018], ["N", 0.17, 0.6698, 0.0142], ["N", 0.3378, 0.0029, 0.0127], ["N", 0.1645, 0.1638, 0.013], ["N", 0.3344, 0.497, 0.0148], ["N", 0.5014, 0.8342, 0.0135], ["N", 0.5014, 0.3362, 0.0125], ["N", 0.6752, 0.6709, 0.0136], ["N", 0.8328, 0.9995, 0.0149], ["N", 0.6675, 0.1716, 0.013], ["N", 0.837, 0.5009, 0.0143], ["N", 0.0064, 0.8324, 0.0127], ["N", 0.9994, 0.3307, 0.0146], ["Ga", 0.1672, 0.6678, 0.0548], ["Ga", 0.3335, 0.9999, 0.0542], ["Ga", 0.1658, 0.1657, 0.0542], ["Ga", 0.3335, 0.4993, 0.0551], ["Ga", 0.5003, 0.8336, 0.0548], ["Ga", 0.5003, 0.3339, 0.0541], ["Ga", 0.6685, 0.6673, 0.0546], ["Ga", 0.8337, 0.9997, 0.0551], ["Ga", 0.6669, 0.1677, 0.0544], ["Ga", 0.8336, 0.5003, 0.0548], ["Ga", 0.0011, 0.8333, 0.0538], ["Ga", 0.9999, 0.333, 0.0551], ["N", 0.0, 0.5, 0.0679], ["N", 0.1667, 0.8333, 0.0679], ["N", 0.0, 0.0, 0.0679], ["N", 0.1667, 0.3333, 0.0679], ["N", 0.3333, 0.6667, 0.0679], ["N", 0.3333, 0.1667, 0.0679], ["N", 0.5, 0.5, 0.0679], ["N", 0.6667, 0.8333, 0.0679], ["N", 0.5, 0.0, 0.0679], ["N", 0.6667, 0.3333, 0.0679], ["N", 0.8333, 0.6667, 0.0679], ["N", 0.8333, 0.1667, 0.0679], ["Ga", 0.0, 0.5, 0.1089], ["Ga", 0.1667, 0.8333, 0.1089], ["Ga", 0.0, 0.0, 0.1089], ["Ga", 0.1667, 0.3333, 0.1089], ["Ga", 0.3333, 0.6667, 0.1089], ["Ga", 0.3333, 0.1667, 0.1089], ["Ga", 0.5, 0.5, 0.1089], ["Ga", 0.6667, 0.8333, 0.1089], ["Ga", 0.5, 0.0, 0.1089], ["Ga", 0.6667, 0.3333, 0.1089], ["Ga", 0.8333, 0.6667, 0.1089], ["Ga", 0.8333, 0.1667, 0.1089], ["N", 0.1667, 0.6667, 0.1223], ["N", 0.3333, 1.0, 0.1223], ["N", 0.1667, 0.1667, 0.1223], ["N", 0.3333, 0.5, 0.1223], ["N", 0.5, 0.8333, 0.1223], ["N", 0.5, 0.3333, 0.1223], ["N", 0.6667, 0.6667, 0.1223], ["N", 0.8333, 1.0, 0.1223], ["N", 0.6667, 0.1667, 0.1223], ["N", 0.8333, 0.5, 0.1223], ["N", 0.0, 0.8333, 0.1223], ["N", 1.0, 0.3333, 0.1223], ["Ga", 0.1667, 0.6667, 0.1633], ["Ga", 0.3333, 1.0, 0.1633], ["Ga", 0.1667, 0.1667, 0.1633], ["Ga", 0.3333, 0.5, 0.1633], ["Ga", 0.5, 0.8333, 0.1633], ["Ga", 0.5, 0.3333, 0.1633], ["Ga", 0.6667, 0.6667, 0.1633], ["Ga", 0.8333, 1.0, 0.1633], ["Ga", 0.6667, 0.1667, 0.1633], ["Ga", 0.8333, 0.5, 0.1633], ["Ga", 0.0, 0.8333, 0.1633], ["Ga", 1.0, 0.3333, 0.1633], ["N", 0.0, 0.5, 0.1767], ["N", 0.1667, 0.8333, 0.1767], ["N", 0.0, 0.0, 0.1767], ["N", 0.1667, 0.3333, 0.1767], ["N", 0.3333, 0.6667, 0.1767], ["N", 0.3333, 0.1667, 0.1767], ["N", 0.5, 0.5, 0.1767], ["N", 0.6667, 0.8333, 0.1767], ["N", 0.5, 0.0, 0.1767], ["N", 0.6667, 0.3333, 0.1767], ["N", 0.8333, 0.6667, 0.1767], ["N", 0.8333, 0.1667, 0.1767], ["Ga", 0.0, 0.5, 0.2178], ["Ga", 0.1667, 0.8333, 0.2178], ["Ga", 0.0, 0.0, 0.2178], ["Ga", 0.1667, 0.3333, 0.2178], ["Ga", 0.3333, 0.6667, 0.2178], ["Ga", 0.3333, 0.1667, 0.2178], ["Ga", 0.5, 0.5, 0.2178], ["Ga", 0.6667, 0.8333, 0.2178], ["Ga", 0.5, 0.0, 0.2178], ["Ga", 0.6667, 0.3333, 0.2178], ["Ga", 0.8333, 0.6667, 0.2178], ["Ga", 0.8333, 0.1667, 0.2178], ["N", 0.1667, 0.6667, 0.2312], ["N", 0.3333, 1.0, 0.2312], ["N", 0.1667, 0.1667, 0.2312], ["N", 0.3333, 0.5, 0.2312], ["N", 0.5, 0.8333, 0.2312], ["N", 0.5, 0.3333, 0.2312], ["N", 0.6667, 0.6667, 0.2312], ["N", 0.8333, 1.0, 0.2312], ["N", 0.6667, 0.1667, 0.2312], ["N", 0.8333, 0.5, 0.2312], ["N", 0.0, 0.8333, 0.2312], ["N", 1.0, 0.3333, 0.2312], ["H", 0.3333, 1.0, 0.2526], ["H", 0.1667, 0.1667, 0.2526], ["H", 0.3333, 0.5, 0.2526], ["H", 0.5, 0.8333, 0.2526], ["H", 0.6667, 0.6667, 0.2526], ["H", 0.6667, 0.1667, 0.2526], ["H", 0.8333, 0.5, 0.2526], ["H", 0.0, 0.8333, 0.2526], ["H", 1.0, 0.3333, 0.2526], ["O", 0.9019, 0.3225, 0.7324], ["Si", 0.7858, 0.7758, 0.7925], ["Si", 0.7538, 0.18, 0.8346], ["O", 0.1433, 0.1204, 0.9159], ["Si", 0.2927, 0.1607, 0.9283], ["Si", 0.165, 0.4937, 0.9507], ["Si", 0.2227, 0.1689, 0.8126], ["O", 0.9044, 0.5615, 0.751], ["N", 0.1994, 0.1302, 0.7774], ["N", 0.068, 0.167, 0.6711], ["N", 0.0163, 0.4984, 0.9623], ["N", 0.1146, 0.0482, 0.8377], ["Zn", 0.3541, 0.8353, 0.7658], ["O", 0.6553, 0.7976, 0.7979], ["O", 0.154, 0.5213, 0.8205], ["O", 0.572, 0.8773, 0.6753], ["Si", 0.4684, 0.0571, 0.7255], ["O", 0.1616, 0.8665, 0.7914], ["Zn", 0.0869, 0.8606, 0.8287], ["O", 0.9775, 0.0625, 0.7248], ["O", 0.1917, 0.3077, 0.8168], ["Zn", 0.4899, 0.1887, 0.8526], ["Si", 0.7884, 0.2425, 0.7074], ["Si", 0.9972, 0.1642, 0.6373], ["N", 0.3988, 0.249, 0.8228], ["O", 0.8861, 0.4872, 0.9135], ["Si", 0.6829, 0.8437, 0.6597], ["Si", 0.3131, 0.8125, 0.6369], ["Si", 0.6704, 0.0017, 0.9484], ["Zn", 0.2133, 0.0167, 0.7113], ["O", 0.3318, 0.3915, 0.6766], ["N", 0.9631, 0.487, 0.6297], ["O", 0.9162, 0.2681, 0.8204], ["O", 0.3075, 0.7919, 0.9124], ["O", 0.8327, 0.559, 0.863], ["O", 0.2056, 0.3978, 0.7254], ["Si", 0.5268, 0.4126, 0.8952], ["Zn", 0.8564, 0.2036, 0.7645], ["O", 0.204, 0.8497, 0.9601], ["O", 0.8043, 0.7926, 0.7244], ["O", 0.6164, 0.8352, 0.9596], ["N", 0.8047, 0.3429, 0.6792], ["Si", 0.6268, 0.9306, 0.7972], ["Zn", 0.0071, 0.707, 0.7226], ["O", 0.9621, 0.2442, 0.9089], ["O", 0.6675, 0.4718, 0.6647], ["N", 0.6674, 0.2694, 0.6276], ["N", 0.3252, 0.6278, 0.963], ["N", 0.3108, 0.8413, 0.6715], ["Si", 0.7898, 0.488, 0.6882], ["O", 0.4627, 0.8651, 0.7974], ["N", 0.9376, 0.6403, 0.6869], ["Zn", 0.0902, 0.4795, 0.7408], ["Zn", 0.6655, 0.6113, 0.729], ["Si", 0.9293, 0.0716, 0.6919], ["O", 0.4495, 0.9653, 0.6249], ["Zn", 0.9628, 0.8296, 0.9428], ["Zn", 0.0148, 0.1486, 0.9438], ["O", 0.8854, 0.0221, 0.8775], ["Zn", 0.778, 0.3708, 0.8804], ["Si", 0.8079, 0.5897, 0.8309], ["Si", 0.4188, 0.8071, 0.6909], ["N", 0.154, 0.308, 0.6276], ["Si", 0.6664, 0.5279, 0.9478], ["O", 0.6403, 0.4815, 0.825], ["Zn", 0.523, 0.3006, 0.6405], ["N", 0.8431, 0.6346, 0.9578], ["O", 0.6383, 0.3683, 0.7772], ["N", 0.686, 0.3771, 0.9579], ["O", 0.5724, 0.2989, 0.885], ["Si", 0.0903, 0.3796, 0.8914], ["O", 0.3654, 0.6412, 0.6984], ["O", 0.33, 0.685, 0.6259], ["O", 0.0415, 0.467, 0.8702], ["O", 0.4037, 0.3149, 0.9176], ["O", 0.703, 0.0208, 0.9153], ["O", 0.8164, 0.1219, 0.696], ["N", 0.0859, 0.9028, 0.7384], ["Zn", 0.8875, 0.9399, 0.8422], ["O", 0.9719, 0.0208, 0.6234], ["O", 0.6549, 0.5307, 0.9141], ["O", 0.1211, 0.7202, 0.8506], ["O", 0.8075, 0.1242, 0.9636], ["N", 0.3683, 0.02, 0.7544], ["O", 0.6702, 0.878, 0.627], ["O", 0.1437, 0.3406, 0.9622], ["Si", 0.8766, 0.4956, 0.9468], ["O", 0.8129, 0.673, 0.6266], ["Si", 0.0757, 0.3576, 0.8094], ["O", 0.6359, 0.1679, 0.7235], ["O", 0.902, 0.9101, 0.7743], ["O", 0.7093, 0.0351, 0.7718], ["Si", 0.8342, 0.3361, 0.6424], ["O", 0.6909, 0.4527, 0.7162], ["O", 0.4713, 0.6843, 0.9151], ["O", 0.6323, 0.6813, 0.6643], ["N", 0.8537, 0.1881, 0.6321], ["O", 0.3062, 0.6463, 0.8678], ["O", 0.1696, 0.8108, 0.6258], ["N", 0.8553, 0.7649, 0.8245], ["Si", 0.1589, 0.5972, 0.8505], ["Zn", 0.1698, 0.2551, 0.7539], ["Si", 0.9323, 0.911, 0.7408], ["N", 0.8888, 0.5501, 0.8049], ["O", 0.3325, 0.0391, 0.9186], ["Zn", 0.9879, 0.6577, 0.8872], ["N", 0.9564, 0.9732, 0.9609], ["O", 0.4804, 0.4859, 0.873], ["O", 0.3412, 0.1722, 0.9614], ["O", 0.0601, 0.337, 0.7753], ["Zn", 0.0632, 0.6545, 0.7845], ["N", 0.3208, 0.1822, 0.6389], ["Zn", 0.3456, 0.3861, 0.8471], ["Si", 0.233, 0.2682, 0.6538], ["O", 0.077, 0.8104, 0.9127], ["O", 0.4707, 0.4854, 0.7216], ["N", 0.3997, 0.1277, 0.7004], ["Zn", 0.5334, 0.1898, 0.9471], ["Zn", 0.0107, 0.6532, 0.6504], ["Zn", 0.3447, 0.0411, 0.6616], ["N", 0.1898, 0.504, 0.9154], ["Si", 0.2108, 0.9857, 0.7667], ["Si", 0.232, 0.8689, 0.9269], ["Si", 0.3417, 0.4844, 0.7047], ["Si", 0.4838, 0.6672, 0.9488], ["Zn", 0.1059, 0.1175, 0.8754], ["O", 0.1866, 0.6619, 0.7556], ["O", 0.7317, 0.6334, 0.7732], ["O", 0.5381, 0.022, 0.9592], ["Zn", 0.6465, 0.0649, 0.6361], ["O", 0.7077, 0.0161, 0.8267], ["O", 0.4496, 0.899, 0.7196], ["N", 0.7707, 0.1975, 0.8698], ["Zn", 0.4958, 0.3265, 0.7084], ["N", 0.5415, 0.5582, 0.9613], ["O", 0.834, 0.9281, 0.6745], ["O", 0.1688, 0.3193, 0.8726], ["Si", 0.8225, 0.1141, 0.8912], ["Si", 0.3232, 0.6597, 0.9021], ["Si", 0.6684, 0.5889, 0.6435], ["O", 0.5323, 0.4894, 0.6247], ["Si", 0.79, 0.5182, 0.7754], ["Si", 0.5758, 0.3263, 0.8096], ["N", 0.6343, 0.225, 0.8248]]}, "structure_after_r2scan": {"lattice_angstrom": [[9.567, 5.524, 0.0], [-9.567, 5.524, 0.0], [0.0, 0.0, 47.706]], "sites_fractional": [["Ga", 0.9966, 0.4983, 0.5909], ["Ga", 0.1614, 0.8283, 0.5868], ["Ga", 0.9966, 0.0001, 0.5864], ["Ga", 0.1686, 0.3342, 0.5886], ["Ga", 0.3309, 0.6635, 0.5875], ["Ga", 0.3248, 0.1658, 0.5928], ["Ga", 0.5031, 0.4981, 0.5867], ["Ga", 0.6668, 0.8383, 0.5881], ["Ga", 0.4912, 0.9952, 0.585], ["Ga", 0.6681, 0.3237, 0.589], ["Ga", 0.8293, 0.6642, 0.5877], ["Ga", 0.8371, 0.1685, 0.5882], ["N", 0.1625, 0.6619, 0.5743], ["N", 0.3261, 0.0018, 0.5753], ["N", 0.1677, 0.1661, 0.5744], ["N", 0.3358, 0.4994, 0.5752], ["N", 0.4975, 0.8307, 0.574], ["N", 0.4973, 0.3251, 0.5761], ["N", 0.6654, 0.6706, 0.5746], ["N", 0.8301, 0.0009, 0.5735], ["N", 0.6652, 0.1578, 0.5739], ["N", 0.828, 0.4969, 0.5748], ["N", 0.9966, 0.8312, 0.575], ["N", 0.0014, 0.335, 0.5748], ["Ga", 0.1653, 0.6649, 0.5338], ["Ga", 0.3317, 0.0015, 0.534], ["Ga", 0.1682, 0.1671, 0.534], ["Ga", 0.3333, 0.4997, 0.5339], ["Ga", 0.5001, 0.8326, 0.5334], ["Ga", 0.4992, 0.3306, 0.5347], ["Ga", 0.6668, 0.6678, 0.5337], ["Ga", 0.8325, 0.0006, 0.5333], ["Ga", 0.6675, 0.166, 0.5334], ["Ga", 0.8329, 0.4993, 0.5343], ["Ga", 0.9993, 0.8329, 0.5338], ["Ga", 0.0003, 0.3341, 0.5342], ["N", 0.0, 0.5, 0.5203], ["N", 0.1667, 0.8333, 0.5203], ["N", 0.0, 0.0, 0.5203], ["N", 0.1667, 0.3333, 0.5203], ["N", 0.3333, 0.6667, 0.5203], ["N", 0.3333, 0.1667, 0.5203], ["N", 0.5, 0.5, 0.5203], ["N", 0.6667, 0.8333, 0.5203], ["N", 0.5, 0.0, 0.5203], ["N", 0.6667, 0.3333, 0.5203], ["N", 0.8333, 0.6667, 0.5203], ["N", 0.8333, 0.1667, 0.5203], ["Ga", 0.0, 0.5, 0.4793], ["Ga", 0.1667, 0.8333, 0.4793], ["Ga", 0.0, 0.0, 0.4793], ["Ga", 0.1667, 0.3333, 0.4793], ["Ga", 0.3333, 0.6667, 0.4793], ["Ga", 0.3333, 0.1667, 0.4793], ["Ga", 0.5, 0.5, 0.4793], ["Ga", 0.6667, 0.8333, 0.4793], ["Ga", 0.5, 0.0, 0.4793], ["Ga", 0.6667, 0.3333, 0.4793], ["Ga", 0.8333, 0.6667, 0.4793], ["Ga", 0.8333, 0.1667, 0.4793], ["N", 0.1667, 0.6667, 0.4658], ["N", 0.3333, 1.0, 0.4658], ["N", 0.1667, 0.1667, 0.4658], ["N", 0.3333, 0.5, 0.4658], ["N", 0.5, 0.8333, 0.4658], ["N", 0.5, 0.3333, 0.4658], ["N", 0.6667, 0.6667, 0.4658], ["N", 0.8333, 1.0, 0.4658], ["N", 0.6667, 0.1667, 0.4658], ["N", 0.8333, 0.5, 0.4658], ["N", 0.0, 0.8333, 0.4658], ["N", 1.0, 0.3333, 0.4658], ["Ga", 0.1667, 0.6667, 0.4248], ["Ga", 0.3333, 1.0, 0.4248], ["Ga", 0.1667, 0.1667, 0.4248], ["Ga", 0.3333, 0.5, 0.4248], ["Ga", 0.5, 0.8333, 0.4248], ["Ga", 0.5, 0.3333, 0.4248], ["Ga", 0.6667, 0.6667, 0.4248], ["Ga", 0.8333, 1.0, 0.4248], ["Ga", 0.6667, 0.1667, 0.4248], ["Ga", 0.8333, 0.5, 0.4248], ["Ga", 0.0, 0.8333, 0.4248], ["Ga", 1.0, 0.3333, 0.4248], ["N", 0.0, 0.5, 0.4114], ["N", 0.1667, 0.8333, 0.4114], ["N", 0.0, 0.0, 0.4114], ["N", 0.1667, 0.3333, 0.4114], ["N", 0.3333, 0.6667, 0.4114], ["N", 0.3333, 0.1667, 0.4114], ["N", 0.5, 0.5, 0.4114], ["N", 0.6667, 0.8333, 0.4114], ["N", 0.5, 0.0, 0.4114], ["N", 0.6667, 0.3333, 0.4114], ["N", 0.8333, 0.6667, 0.4114], ["N", 0.8333, 0.1667, 0.4114], ["Ga", 0.0, 0.5, 0.3704], ["Ga", 0.1667, 0.8333, 0.3704], ["Ga", 0.0, 0.0, 0.3704], ["Ga", 0.1667, 0.3333, 0.3704], ["Ga", 0.3333, 0.6667, 0.3704], ["Ga", 0.3333, 0.1667, 0.3704], ["Ga", 0.5, 0.5, 0.3704], ["Ga", 0.6667, 0.8333, 0.3704], ["Ga", 0.5, 0.0, 0.3704], ["Ga", 0.6667, 0.3333, 0.3704], ["Ga", 0.8333, 0.6667, 0.3704], ["Ga", 0.8333, 0.1667, 0.3704], ["N", 0.1667, 0.6667, 0.357], ["N", 0.3333, 1.0, 0.357], ["N", 0.1667, 0.1667, 0.357], ["N", 0.3333, 0.5, 0.357], ["N", 0.5, 0.8333, 0.357], ["N", 0.5, 0.3333, 0.357], ["N", 0.6667, 0.6667, 0.357], ["N", 0.8333, 1.0, 0.357], ["N", 0.6667, 0.1667, 0.357], ["N", 0.8333, 0.5, 0.357], ["N", 0.0, 0.8333, 0.357], ["N", 1.0, 0.3333, 0.357], ["H", 0.3333, 1.0, 0.3356], ["H", 0.1667, 0.1667, 0.3356], ["H", 0.3333, 0.5, 0.3356], ["H", 0.5, 0.8333, 0.3356], ["H", 0.6667, 0.6667, 0.3356], ["H", 0.6667, 0.1667, 0.3356], ["H", 0.8333, 0.5, 0.3356], ["H", 0.0, 0.8333, 0.3356], ["H", 1.0, 0.3333, 0.3356], ["Ga", 0.0039, 0.5014, 0.0016], ["Ga", 0.1736, 0.8365, 0.9983], ["Ga", 0.9954, 0.996, 0.9977], ["Ga", 0.1663, 0.3331, 0.0011], ["Ga", 0.3327, 0.666, 0.0013], ["Ga", 0.3319, 0.1697, 0.0001], ["Ga", 0.5022, 0.5072, 0.9999], ["Ga", 0.6716, 0.8368, 0.0014], ["Ga", 0.5037, 0.0036, 1.0], ["Ga", 0.6713, 0.3423, 0.999], ["Ga", 0.8413, 0.6687, 0.9989], ["Ga", 0.8336, 0.1664, 0.0017], ["N", 0.1699, 0.6711, 0.014], ["N", 0.338, 0.0043, 0.0124], ["N", 0.1647, 0.1655, 0.0129], ["N", 0.3344, 0.4985, 0.0146], ["N", 0.5019, 0.836, 0.0133], ["N", 0.5019, 0.3381, 0.0124], ["N", 0.675, 0.6721, 0.0134], ["N", 0.8326, 0.0008, 0.0149], ["N", 0.6672, 0.173, 0.0129], ["N", 0.8367, 0.5021, 0.014], ["N", 0.0063, 0.8337, 0.0124], ["N", 0.9996, 0.3322, 0.0145], ["Ga", 0.1671, 0.668, 0.0546], ["Ga", 0.3336, 0.0001, 0.054], ["Ga", 0.1658, 0.1661, 0.054], ["Ga", 0.3336, 0.4993, 0.0549], ["Ga", 0.5003, 0.8339, 0.0545], ["Ga", 0.5005, 0.3342, 0.0539], ["Ga", 0.6685, 0.6676, 0.0544], ["Ga", 0.8337, 0.9999, 0.055], ["Ga", 0.6667, 0.168, 0.0542], ["Ga", 0.8335, 0.5004, 0.0546], ["Ga", 0.0008, 0.8333, 0.0536], ["Ga", 0.9999, 0.3331, 0.055], ["N", 0.0, 0.5, 0.0679], ["N", 0.1667, 0.8333, 0.0679], ["N", 0.0, 0.0, 0.0679], ["N", 0.1667, 0.3333, 0.0679], ["N", 0.3333, 0.6667, 0.0679], ["N", 0.3333, 0.1667, 0.0679], ["N", 0.5, 0.5, 0.0679], ["N", 0.6667, 0.8333, 0.0679], ["N", 0.5, 0.0, 0.0679], ["N", 0.6667, 0.3333, 0.0679], ["N", 0.8333, 0.6667, 0.0679], ["N", 0.8333, 0.1667, 0.0679], ["Ga", 0.0, 0.5, 0.1089], ["Ga", 0.1667, 0.8333, 0.1089], ["Ga", 0.0, 0.0, 0.1089], ["Ga", 0.1667, 0.3333, 0.1089], ["Ga", 0.3333, 0.6667, 0.1089], ["Ga", 0.3333, 0.1667, 0.1089], ["Ga", 0.5, 0.5, 0.1089], ["Ga", 0.6667, 0.8333, 0.1089], ["Ga", 0.5, 0.0, 0.1089], ["Ga", 0.6667, 0.3333, 0.1089], ["Ga", 0.8333, 0.6667, 0.1089], ["Ga", 0.8333, 0.1667, 0.1089], ["N", 0.1667, 0.6667, 0.1223], ["N", 0.3333, 1.0, 0.1223], ["N", 0.1667, 0.1667, 0.1223], ["N", 0.3333, 0.5, 0.1223], ["N", 0.5, 0.8333, 0.1223], ["N", 0.5, 0.3333, 0.1223], ["N", 0.6667, 0.6667, 0.1223], ["N", 0.8333, 1.0, 0.1223], ["N", 0.6667, 0.1667, 0.1223], ["N", 0.8333, 0.5, 0.1223], ["N", 0.0, 0.8333, 0.1223], ["N", 1.0, 0.3333, 0.1223], ["Ga", 0.1667, 0.6667, 0.1633], ["Ga", 0.3333, 1.0, 0.1633], ["Ga", 0.1667, 0.1667, 0.1633], ["Ga", 0.3333, 0.5, 0.1633], ["Ga", 0.5, 0.8333, 0.1633], ["Ga", 0.5, 0.3333, 0.1633], ["Ga", 0.6667, 0.6667, 0.1633], ["Ga", 0.8333, 1.0, 0.1633], ["Ga", 0.6667, 0.1667, 0.1633], ["Ga", 0.8333, 0.5, 0.1633], ["Ga", 0.0, 0.8333, 0.1633], ["Ga", 1.0, 0.3333, 0.1633], ["N", 0.0, 0.5, 0.1767], ["N", 0.1667, 0.8333, 0.1767], ["N", 0.0, 0.0, 0.1767], ["N", 0.1667, 0.3333, 0.1767], ["N", 0.3333, 0.6667, 0.1767], ["N", 0.3333, 0.1667, 0.1767], ["N", 0.5, 0.5, 0.1767], ["N", 0.6667, 0.8333, 0.1767], ["N", 0.5, 0.0, 0.1767], ["N", 0.6667, 0.3333, 0.1767], ["N", 0.8333, 0.6667, 0.1767], ["N", 0.8333, 0.1667, 0.1767], ["Ga", 0.0, 0.5, 0.2178], ["Ga", 0.1667, 0.8333, 0.2178], ["Ga", 0.0, 0.0, 0.2178], ["Ga", 0.1667, 0.3333, 0.2178], ["Ga", 0.3333, 0.6667, 0.2178], ["Ga", 0.3333, 0.1667, 0.2178], ["Ga", 0.5, 0.5, 0.2178], ["Ga", 0.6667, 0.8333, 0.2178], ["Ga", 0.5, 0.0, 0.2178], ["Ga", 0.6667, 0.3333, 0.2178], ["Ga", 0.8333, 0.6667, 0.2178], ["Ga", 0.8333, 0.1667, 0.2178], ["N", 0.1667, 0.6667, 0.2312], ["N", 0.3333, 1.0, 0.2312], ["N", 0.1667, 0.1667, 0.2312], ["N", 0.3333, 0.5, 0.2312], ["N", 0.5, 0.8333, 0.2312], ["N", 0.5, 0.3333, 0.2312], ["N", 0.6667, 0.6667, 0.2312], ["N", 0.8333, 1.0, 0.2312], ["N", 0.6667, 0.1667, 0.2312], ["N", 0.8333, 0.5, 0.2312], ["N", 0.0, 0.8333, 0.2312], ["N", 1.0, 0.3333, 0.2312], ["H", 0.3333, 1.0, 0.2526], ["H", 0.1667, 0.1667, 0.2526], ["H", 0.3333, 0.5, 0.2526], ["H", 0.5, 0.8333, 0.2526], ["H", 0.6667, 0.6667, 0.2526], ["H", 0.6667, 0.1667, 0.2526], ["H", 0.8333, 0.5, 0.2526], ["H", 0.0, 0.8333, 0.2526], ["H", 1.0, 0.3333, 0.2526], ["O", 0.9072, 0.3254, 0.7321], ["Si", 0.7843, 0.7745, 0.7916], ["Si", 0.7552, 0.1785, 0.8343], ["O", 0.1447, 0.1218, 0.9158], ["Si", 0.2943, 0.1645, 0.9283], ["Si", 0.1641, 0.495, 0.9503], ["Si", 0.221, 0.1668, 0.8126], ["O", 0.9027, 0.5602, 0.7513], ["N", 0.1989, 0.1294, 0.7774], ["N", 0.0723, 0.1685, 0.6707], ["N", 0.0156, 0.4999, 0.9619], ["N", 0.1084, 0.0461, 0.8371], ["Zn", 0.3532, 0.8339, 0.7657], ["O", 0.6541, 0.7977, 0.796], ["O", 0.1543, 0.522, 0.8201], ["O", 0.5763, 0.8812, 0.675], ["Si", 0.4745, 0.0583, 0.7257], ["O", 0.1639, 0.8668, 0.7916], ["Zn", 0.0787, 0.8581, 0.8278], ["O", 0.9828, 0.0624, 0.7244], ["O", 0.193, 0.3079, 0.8166], ["Zn", 0.4927, 0.187, 0.8529], ["Si", 0.794, 0.2443, 0.7072], ["Si", 0.0005, 0.1655, 0.6372], ["N", 0.3975, 0.2452, 0.8229], ["O", 0.8896, 0.4943, 0.913], ["Si", 0.6861, 0.8459, 0.6593], ["Si", 0.3175, 0.8148, 0.637], ["Si", 0.6703, 0.0035, 0.9483], ["Zn", 0.2227, 0.0159, 0.7121], ["O", 0.3352, 0.3938, 0.6761], ["N", 0.9657, 0.4887, 0.6294], ["O", 0.9177, 0.2671, 0.8202], ["O", 0.3058, 0.7938, 0.9121], ["O", 0.83, 0.5607, 0.863], ["O", 0.2115, 0.3995, 0.7253], ["Si", 0.5298, 0.4153, 0.8946], ["Zn", 0.8574, 0.2071, 0.7642], ["O", 0.201, 0.8507, 0.9597], ["O", 0.8069, 0.7949, 0.7235], ["O", 0.6152, 0.8366, 0.9594], ["N", 0.8084, 0.3438, 0.6789], ["Si", 0.6282, 0.9317, 0.7968], ["Zn", 0.0226, 0.7047, 0.7235], ["O", 0.9628, 0.2448, 0.9087], ["O", 0.6771, 0.4771, 0.6644], ["N", 0.6701, 0.2698, 0.6275], ["N", 0.3244, 0.6296, 0.9626], ["N", 0.3159, 0.8429, 0.6715], ["Si", 0.7969, 0.4906, 0.6883], ["O", 0.4638, 0.8668, 0.7972], ["N", 0.9463, 0.6419, 0.6876], ["Zn", 0.0963, 0.48, 0.7407], ["Zn", 0.6723, 0.6126, 0.7285], ["Si", 0.9345, 0.0726, 0.6917], ["O", 0.4531, 0.9666, 0.6246], ["Zn", 0.9649, 0.8341, 0.9423], ["Zn", 0.0143, 0.1505, 0.9428], ["O", 0.8861, 0.022, 0.8777], ["Zn", 0.7837, 0.3741, 0.8798], ["Si", 0.8044, 0.5888, 0.8308], ["Si", 0.4234, 0.8087, 0.691], ["N", 0.157, 0.309, 0.6273], ["Si", 0.6665, 0.5306, 0.9473], ["O", 0.6378, 0.4775, 0.8247], ["Zn", 0.527, 0.3024, 0.6411], ["N", 0.8431, 0.6372, 0.9575], ["O", 0.6373, 0.3659, 0.777], ["N", 0.6853, 0.3789, 0.957], ["O", 0.5765, 0.3015, 0.8852], ["Si", 0.0924, 0.3788, 0.891], ["O", 0.3718, 0.6431, 0.6983], ["O", 0.3322, 0.6865, 0.6257], ["O", 0.0406, 0.4628, 0.8696], ["O", 0.4065, 0.3172, 0.9171], ["O", 0.7042, 0.0223, 0.9153], ["O", 0.8233, 0.1252, 0.6955], ["N", 0.0897, 0.9024, 0.7384], ["Zn", 0.8814, 0.9407, 0.8415], ["O", 0.9754, 0.0228, 0.623], ["O", 0.6557, 0.5352, 0.9137], ["O", 0.1173, 0.7176, 0.8505], ["O", 0.8059, 0.1266, 0.9637], ["N", 0.3701, 0.0206, 0.754], ["O", 0.672, 0.8798, 0.6267], ["O", 0.1435, 0.3426, 0.962], ["Si", 0.8775, 0.4996, 0.9462], ["O", 0.8155, 0.6776, 0.6263], ["Si", 0.0773, 0.3578, 0.8093], ["O", 0.6421, 0.1676, 0.7234], ["O", 0.9027, 0.9069, 0.7735], ["O", 0.7102, 0.039, 0.7717], ["Si", 0.8371, 0.3372, 0.6423], ["O", 0.6957, 0.4531, 0.7159], ["O", 0.4707, 0.6871, 0.9148], ["O", 0.634, 0.6832, 0.664], ["N", 0.8567, 0.1892, 0.6316], ["O", 0.3046, 0.6477, 0.8677], ["O", 0.174, 0.8129, 0.6258], ["N", 0.8512, 0.7641, 0.824], ["Si", 0.1568, 0.5956, 0.8503], ["Zn", 0.1728, 0.256, 0.7537], ["Si", 0.9363, 0.9098, 0.7401], ["N", 0.8868, 0.5503, 0.8051], ["O", 0.3364, 0.0432, 0.9188], ["Zn", 0.9889, 0.6642, 0.8862], ["N", 0.9535, 0.9755, 0.9604], ["O", 0.4827, 0.4879, 0.8723], ["O", 0.3421, 0.1773, 0.9612], ["O", 0.063, 0.3388, 0.7752], ["Zn", 0.0602, 0.6555, 0.784], ["N", 0.3246, 0.1845, 0.6384], ["Zn", 0.35, 0.3836, 0.8464], ["Si", 0.2366, 0.27, 0.6535], ["O", 0.0786, 0.8179, 0.9118], ["O", 0.4769, 0.4864, 0.721], ["N", 0.4082, 0.1294, 0.7001], ["Zn", 0.5363, 0.1921, 0.9446], ["Zn", 0.0176, 0.6547, 0.6509], ["Zn", 0.3452, 0.0427, 0.6618], ["N", 0.1894, 0.5051, 0.9151], ["Si", 0.2129, 0.9863, 0.7668], ["Si", 0.2318, 0.8725, 0.9265], ["Si", 0.3474, 0.4859, 0.7045], ["Si", 0.4828, 0.669, 0.9484], ["Zn", 0.1058, 0.1155, 0.8748], ["O", 0.1809, 0.668, 0.7531], ["O", 0.7283, 0.6305, 0.7728], ["O", 0.5377, 0.0241, 0.9589], ["Zn", 0.6487, 0.0662, 0.6368], ["O", 0.7128, 0.0145, 0.8264], ["O", 0.4551, 0.8999, 0.7198], ["N", 0.7708, 0.1969, 0.8696], ["Zn", 0.5005, 0.3257, 0.7093], ["N", 0.5411, 0.5605, 0.961], ["O", 0.8381, 0.9313, 0.6737], ["O", 0.1724, 0.3188, 0.8729], ["Si", 0.8234, 0.1145, 0.8911], ["Si", 0.3218, 0.6613, 0.9018], ["Si", 0.6728, 0.5915, 0.6436], ["O", 0.5378, 0.4904, 0.6245], ["Si", 0.7879, 0.5166, 0.7755], ["Si", 0.5749, 0.3223, 0.8094], ["N", 0.6343, 0.2213, 0.8244]]}, "definitions": "The barrier for holes is the channel's valence edge less the insulator's, and that for electrons is the insulator's conduction edge less the channel's. By our own rule, the glass's valence edge passes over one filled level for every 20 anions, which in oxides usually puts it 0.2 to 0.7 eV under the highest, and with nitrogen can put it further. Its conduction edge passes over up to as many empty levels that are spread over fewer than ten atoms.", "run_times": ["r²SCAN and HSE06 on the channel's crystal (4 atoms): 11 s on 16 vCPUs (Intel Xeon).", "melt, quench and vibrations of the glass with PET-MAD, 6 runs (127 atoms): 2,992 to 5,861 s each on 4 vCPUs (AMD EPYC).", "r²SCAN relaxation of the glass in the DFT code, 6 runs (127 atoms): 244 to 773 s each on 16 vCPUs (AMD EPYC, Intel Xeon).", "levels of the glass in the DFT code, once with HSE06 and twice with dielectric-dependent PBE0, 6 runs (127 atoms): 293 to 656 s each on 16 vCPUs (AMD EPYC, Intel Xeon).", "melt and quench of the insulator on the channel with PET-MAD, 10 runs (312 atoms): 905 to 1,688 s each on 16 vCPUs (AMD EPYC, Intel Xeon).", "r²SCAN relaxation of the stack in the DFT code, 10 runs (402 atoms): 441 to 1,373 s each on 16 vCPUs (AMD EPYC, Intel Xeon)."]}